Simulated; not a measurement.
{"formula": "KY(TeO3)2", "space_group": "Pnma", "property": "electric field gradients and quadrupole couplings", "method": {"name": "r²SCAN", "program": "dft", "known_error": "In our tests on 74 crystals, 83 quadrupole couplings of various elements lay typically 10% from the measured ones, and within 25% four times in five, though small ones can be far off."}, "notes": ["The gradients are for atoms at rest. Vzz is the tensor's principal value of largest size. A coupling is the size of eQVzz/h, for the isotope's tabulated quadrupole moment Q (Stone, IAEA, INDC(NDS)-0833, 2021). A site's number counts its element's sites in the structure's order.", "Spin–orbit coupling is left out, which can move the gradients at and beside Te. In our tests it moved some heavy elements' by next to nothing, and Bi's in Bi₂Se₃ by over half.", "The remaining notes are on the crystal's structure and ground state.", "The gap in r²SCAN is typically 20 to 30% too narrow, by our tests."], "structure": {"cell": {"a": 13.617, "b": 6.013, "c": 8.601}, "sites": [["K", "4c", 0.1277, 0.25, 0.002], ["Y", "4c", 0.4086, 0.25, 0.7882], ["Te", "4c", 0.1975, 0.25, 0.5055], ["Te", "4c", 0.4205, 0.25, 0.2205], ["O", "4c", 0.3318, 0.25, 0.5534], ["O", "4c", 0.4791, 0.25, 0.0242], ["O", "8d", 0.0099, 0.5135, 0.8065], ["O", "8d", 0.2012, 0.0106, 0.368]], "relaxed_in": "r²SCAN", "starting_structure": "a measured one from the Crystallography Open Database"}, "values": {"sites": {"K": {"Vzz_1e21_V_per_m2": 1.36, "asymmetry": 0.32, "Vzz_axis": "at 39° to its shortest bond (to O)", "isotope": "39K", "quadrupole_coupling_size_MHz": 1.98, "highest_NQR_line_MHz": 1.01}, "Y": {"Vzz_1e21_V_per_m2": 1.36, "asymmetry": 0.35}, "Te1": {"Vzz_1e21_V_per_m2": -41.6, "asymmetry": 0.08}, "Te2": {"Vzz_1e21_V_per_m2": -43.8, "asymmetry": 0.07}, "O1": {"Vzz_1e21_V_per_m2": 9.54, "asymmetry": 0.04, "isotope": "17O", "quadrupole_coupling_size_MHz": 5.9, "highest_NQR_line_MHz": 1.77}, "O2": {"Vzz_1e21_V_per_m2": 9.9, "asymmetry": 0.13, "isotope": "17O", "quadrupole_coupling_size_MHz": 6.13, "highest_NQR_line_MHz": 1.83}, "O3": {"Vzz_1e21_V_per_m2": 10.6, "asymmetry": 0.13, "isotope": "17O", "quadrupole_coupling_size_MHz": 6.56, "highest_NQR_line_MHz": 1.96}, "O4": {"Vzz_1e21_V_per_m2": 10.7, "asymmetry": 0.13, "isotope": "17O", "quadrupole_coupling_size_MHz": 6.62, "highest_NQR_line_MHz": 1.98}}}, "ground_state": {"method": "r²SCAN", "program": "dft", "energy_above_hull_meV_per_atom": 0, "magnetic_order": "none"}, "run_times": {"this_property": ["r²SCAN single point with electric field gradients (40 atoms, 60 k-points): 16 s on 16 vCPUs (AMD EPYC)."]}}